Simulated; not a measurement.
{"formula": "Ga8SbAs7", "space_group": "F-43m", "property": "pair of antisites", "of": {"defect": "As and Sb on each other's sites", "charge": 0}, "method": {"name": "r²SCAN supercell, relaxed in a fixed cell", "program": "dft", "known_error": "It wasn't checked against measurement; in seven tests a larger cell changed it by up to 0.34 eV, and may change it by more where the two atoms aren't neighbours or leave their sites."}, "notes": ["Two nearby atoms of unlike elements, from among As, Ga and Sb, were exchanged in a supercell of 64 atoms that repeats every 11.5 Å, and all atoms were relaxed in the fixed cell.", "Only the neutral defect was calculated, though in a crystal with a gap a charged one may cost less.", "An element's sites are numbered in the order in which the structure lists them.", "The values leave out spin–orbit coupling.", "The remaining notes are on the crystal's structure and ground state.", "With spin–orbit coupling a gap in r²SCAN is usually too narrow, so it needn't be nearer the real one than the gap without."], "caution": "The crystal's structure or ground state is in some doubt; see the notes after the results.", "values": {"energy_to_exchange_two_nearby_atoms_eV": -0.23}, "structure": {"cell": {"a": 11.455}, "sites": [["Ga", "16e", 0.1295, 0.1295, 0.1295], ["Ga", "16e", 0.6247, 0.6247, 0.6247], ["Sb", "4a", 0, 0, 0], ["As", "4b", 0.5, 0.5, 0.5], ["As", "24g", 0.0001, 0.25, 0.25]], "relaxed_in": "r²SCAN", "starting_structure": "an ordered model of a disordered alloy, made by putting other elements into a structure from the Materials Project or the Crystallography Open Database and relaxing it with the learned potential PET-OMat"}, "ground_state": {"method": "r²SCAN", "program": "dft", "energy_above_hull_meV_per_atom": 18, "magnetic_order": "none"}, "notes_on_the_results": {"notes": ["The cheapest pair is As1–Sb (5.73 Å), whose exchange takes −0.23 eV. Since that is below zero, the crystal is lower with some atoms exchanged than in this order.", "The mean distance to the atoms that were nearest to each site goes from 2.47 to 2.60 Å with Sb on As1's site (4 Ga) and from 2.57 to 2.44 Å with As on Sb's site (4 Ga).", "The crystal's gap in r²SCAN is 0.55 eV, and the swap leaves no level deep in it, and no free electrons or holes.", "A learned potential (PET-OMat) gave DFT its first guesses, and found no other low minimum by pushing the atoms around this pair, leaving aside any in which it goes back. Also relaxed: As2–Sb (4.05 Å), 0.02 eV higher. Further pairs were relaxed only with that potential, which puts Ga1–Sb (2.57 Å), As2–Ga1 (2.45 Å), As1–Ga2 (2.47 Å) and 3 more higher, though it can misrank them.", "The remaining notes are on the crystal's structure and ground state.", "Without spin–orbit coupling, a narrow gap in r²SCAN of a compound of Sb, Te, Hg or Tl can be too wide as well as too narrow."]}, "run_times": {"this_property": ["The learned potential PET-OMat, relaxations of a supercell with an antisite pair (64 atoms, 8 defect positions): 31 s on 16 vCPUs (AMD EPYC).", "r²SCAN relaxation in a fixed cell, 3 runs (64 atoms, 2×2×2 k-mesh): from 35 s (3 steps) to 42 s (4 steps) on 16 vCPUs (AMD EPYC), summing to 1.9 min.", "r²SCAN single point, 6 runs (64 atoms): from 46 s (2×2×2 k-mesh, spin-polarised) to 83 s (32 k-points) on 16 vCPUs (AMD EPYC), summing to 5.8 min.", "r²SCAN single point, 2 runs (16 atoms): 18 s (32 k-points) and 30 s (128 k-points) on 4 vCPUs (AMD EPYC).", "Together these used 2.2 vCPU-hours.", "Its runs, timed or not, include those on the perfect crystal."]}}